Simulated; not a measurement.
{"formula": "VPtGa", "space_group": "P2_1/m", "property": "orbital make-up of the electronic states", "method": {"name": "r²SCAN, with Löwdin's projections of the states", "program": "our DFT code", "known_error": "In our tests on 61 crystals, our DFT code and VASP agreed within 0.05 eV on a centre and 1 point on a share nine times in ten, but another choice of orbitals often changes a share by 10 to 60% of itself, and typically moves a centre by 0.1 eV, or by 0.3 for an early metal's d and 0.7 for a metal's p."}, "notes": ["Our DFT code projects the states on free atoms' orbitals, made orthogonal by Löwdin's method, and our own script averages over energy, so counts and shares are approximate.", "A shell's centre is the mean energy of the middle 80% of its filled states, over all its element's atoms, and its marks are the means around their 10% and 90% points. Its count includes its share of the bonds, so a formally empty shell has one too.", "Energies are from the Fermi level, and states are counted down to −12 eV, or −17 for V 3d, Ga 4s and Ga 4p. A shell may have gaps between its marks, so its centre is a mean and needn't be a level. Weight in a distant band can pull a mark far out, and the centre too.", "Densities of states are of both spins, and are converged to about 5%, except beside narrow peaks and in dips. Those at the Fermi level are averaged over about 0.1 eV, so beside a steep edge they take in its tail.", "The rest of the states lies in shells that aren't named, such as most elements' outer s, or in no orbital, as between the atoms. Most metals' empty p shells aren't projected on, so their neighbours' counts and shares take in part of that weight.", "These states are calculated without spin–orbit coupling, which would split Pt 5d."], "caution": "The crystal's structure or ground state is in some doubt; see the notes after the results.", "structure": {"cell": {"a": 3.805, "b": 3.595, "c": 6.52, "beta": 100.7}, "sites": [["V", "2e", 0.248, 0.25, 0.0039], ["Pt", "2e", 0.6555, 0.25, 0.6763], ["Ga", "2e", 0.8517, 0.25, 0.3182]], "relaxed_in": "r²SCAN", "starting_structure": "a calculated one from the Alexandria database"}, "values": {"filled_shells": {"V 3d": {"electrons_per_atom": 3.9, "centre_eV": -1.72, "lower_mark_eV": -4.5, "upper_mark_eV": -0.4}, "Pt 5d": {"electrons_per_atom": 8.9, "centre_eV": -3.85, "lower_mark_eV": -5.7, "upper_mark_eV": -1.8}, "Ga 4s": {"electrons_per_atom": 1.2, "centre_eV": -7.27, "lower_mark_eV": -9.8, "upper_mark_eV": -2.1}, "Ga 4p": {"electrons_per_atom": 2.3, "centre_eV": -3.93, "lower_mark_eV": -7.7, "upper_mark_eV": -0.7}}, "states_at_the_fermi_level_per_eV_per_atom": 0.44, "mean_states_per_eV_per_atom_in_ranges_from_the_fermi_level": {"−1.5 to 0 eV": 0.82, "−0.3 to 0 eV": 0.53, "0 to 0.3 eV": 0.45, "0 to 1.5 eV": 0.47}, "shares_at_the_fermi_level_percent": {"V 3d": 55, "Pt 5d": 19, "Ga 4p": 18, "Ga 4s": 2, "the rest": 7}, "states_at_the_fermi_level_per_eV_per_atom_of_its_element": {"V 3d": 0.72, "Pt 5d": 0.25, "Ga 4s": 0.026, "Ga 4p": 0.24}}, "ground_state": {"method": "r²SCAN", "program": "our DFT code", "energy_above_hull_meV_per_atom": 59, "magnetic_order": "antiferromagnetic"}, "notes_on_the_results": {"notes": ["Within 1.5 eV of the Fermi level the density of states, per eV and atom and averaged over about 0.1 eV, is highest (1.21) at −1.25 eV. It stays above half of that from −2.43 to −0.28 eV, which reaches beyond those 1.5 eV. Within 1.5 eV of the Fermi level it is lowest (0.30) at +0.90 eV.", "The remaining notes are on the crystal's structure and ground state.", "The crystal lies 59 meV per atom above another structure of this formula, one built by analogy with a form of MnPtGa, in space group P6_3/mmc.", "Only some starts reach its moments, and DFT often gives such a metal moments that the real one lacks, so this one's may not be real."]}, "run_times": {"this_property": ["Our DFT code, r²SCAN single point with density of states (12 atoms, 270 k-points, 1,530-point k-mesh for the density of states, spin-polarised): 50 s on 16 vCPUs (AMD EPYC)."]}}